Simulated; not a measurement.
{"formula": "WRh5Zn4", "space_group": "P4/mmm", "property": "relaxed structure and formation energy", "method": {"name": "r²SCAN", "program": "dft", "known_error": "On alloys and other crystals with few anions or none in our tests, it missed measured formation enthalpies by 0.05 eV per atom and volumes by 1.5% on average. Its competing phases and elements may have used any of our builds. Put on one zero, their energies agreed within 0.13 meV per atom in nine of ten, but about one magnetic run in fifty ended in another state."}, "notes": ["A learned potential took the relaxation's first steps, and DFT finished it. No distortion of lower symmetry was looked for, except any that an order of spins or orbitals brings, so the crystal may be unstable against one.", "The values with spin–orbit coupling rest on a further run, with no atom moved. All the others leave it out.", "The hull is built from a list of measured and predicted phases of these elements, in the same method. Most of those were relaxed by a learned potential and then loosely by DFT, which in a few left the potential's cell as it was.", "In our tests the cohesive energies of 22 transition metals missed by 0.4 eV per atom on average, and a compound carries its elements' errors in proportion.", "The states at the Fermi level are averaged over about 0.1 eV.", "A label such as Rh1 counts that element's sites, in the structure's order.", "The formation energy is relative to bcc W, fcc Rh and hcp Zn.", "Our list of phases has no other structure of this formula, so none was compared."], "structure": {"cell": {"a": 2.911, "c": 15.987}, "sites": [["W", "1a", 0, 0, 0], ["Rh", "1d", 0.5, 0.5, 0.5], ["Rh", "2h", 0.5, 0.5, 0.1095], ["Rh", "2h", 0.5, 0.5, 0.3063], ["Zn", "2g", 0, 0, 0.2111], ["Zn", "2g", 0, 0, 0.4033]], "relaxed_in": "r²SCAN", "before_relaxation": {"source": "a calculated one from the Alexandria database", "space_group": "P4/mmm", "cell": {"a": 2.94, "c": 16.223}, "sites": [["W", "1a", 0, 0, 0], ["Rh", "1d", 0.5, 0.5, 0.5], ["Rh", "2h", 0.5, 0.5, 0.1079], ["Rh", "2h", 0.5, 0.5, 0.3056], ["Zn", "2g", 0, 0, 0.2099], ["Zn", "2g", 0, 0, 0.4032]]}}, "values": {"formation_energy_eV_per_atom": -0.383, "energy_above_hull_meV_per_atom": 59, "cohesive_energy_eV_per_atom": 4.49, "band_gap_eV": 0.0, "states_at_fermi_level_per_eV_per_atom": 0.52, "unenhanced_sommerfeld_coefficient_mJ_per_K2_per_mol_of_atoms": 1.23, "density_g_per_cm3": 11.77, "volume_Å3_per_atom": 13.54, "magnetic_order": "none", "formation_energy_with_spin_orbit_eV_per_atom": -0.379, "band_gap_with_spin_orbit_eV": 0.0, "states_at_fermi_level_with_spin_orbit_per_eV_per_atom": 0.54, "dimensions_of_bonding": 3, "is_polar": false, "nearest_neighbours_Å": {"Rh–Zn": 2.56, "W–Rh": 2.7}, "neighbours": {"W": "8 Rh at 2.70 Å and 4 W at 2.91 Å [cuboctahedron]", "Rh1": "8 Zn at 2.57 Å and 6 Rh (4 at 2.91 and 2 at 3.10 Å)", "Rh2": "4 Zn at 2.62 Å, 4 W at 2.70 Å and 4 Rh at 2.91 Å", "Rh3": "8 Zn (4 at 2.56 and 4 at 2.58 Å) and 6 Rh (4 at 2.91, 1 at 3.10 and 1 at 3.15 Å)", "Zn1": "8 Rh (4 at 2.56 and 4 at 2.62 Å) and 4 Zn at 2.91 Å", "Zn2": "8 Rh (4 at 2.57 and 4 at 2.58 Å) and 4 Zn at 2.91 Å"}, "shortest_distances_of_other_pairs_Å": {"W–Zn": 3.37}, "lowest_mixture_of_other_formulas": [{"formula": "WRh6Zn5", "space_group": "Cmmm", "share_of_atoms": 0.96, "formation_energy_eV_per_atom": -0.452, "structure_is_by_analogy": true}, {"formula": "WRh2", "space_group": "Pnma", "share_of_atoms": 0.03, "formation_energy_eV_per_atom": -0.264, "structure_is_from": "Alexandria"}, {"formula": "W", "share_of_atoms": 0.01}], "energy_above_that_mixture_meV_per_atom": 59}, "notes_on_the_results": {"notes": ["No lower state came from starting with parallel or opposed spins."]}, "run_times": {"relaxation_and_ground_state": ["The learned potential PET-MAD, first guess at the structure, which DFT may not use (10 atoms): 23 s on 4 vCPUs (AMD EPYC).", "r²SCAN single point, 6 runs (10 atoms): from 9 s (288 k-points, light settings) to 22 s (288 k-points, spin-polarised, light settings) on 4 vCPUs (AMD EPYC), summing to 99 s.", "r²SCAN single point, 4 runs (20 atoms, 144 k-points, spin-polarised, light settings): 8 to 16 s each on 16 vCPUs (AMD EPYC), summing to 48 s.", "r²SCAN relaxation, 2 runs (10 atoms, 5 steps): 13 s (676 k-points) and 14 s (324 k-points) on 16 vCPUs (AMD EPYC).", "r²SCAN single point with band energies (10 atoms, 392 k-points, bands at 169 k-points): 10 s on 16 vCPUs (AMD EPYC).", "r²SCAN single point with density of states (10 atoms, 162 k-points, 1,296-point k-mesh for the density of states): 21 s on 4 vCPUs (AMD EPYC).", "r²SCAN+SOC single point with density of states (10 atoms, 162 k-points, 1,296-point k-mesh for the density of states): 21 s on 16 vCPUs (AMD EPYC).", "Together these used 38 vCPU-minutes."]}}